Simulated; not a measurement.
{"formula": "Nb2CoRh5", "space_group": "Amm2", "property": "plasma frequency and Fermi velocity", "method": {"name": "r²SCAN", "program": "The DFT code and BoltzTraP2 26.3.1", "known_error": "In our tests on 28 metals, its plasma frequencies missed the measured ones by 13% in the median and were mostly too high, most of all in the magnets Fe and FeSn, at 1.7 and 2.6 times the measured."}, "notes": ["BoltzTraP2 interpolated the bands from 2796 irreducible k-points. The sums over the Fermi surface are at 300 K, without spin–orbit coupling. The plasma frequency is Drude's, unscreened. All electrons are taken to have one mean free path λ, which isn't calculated. Correlations that make electrons heavier are left out.", "These are the figures of the magnetic order that is given, and can change much with that order.", "The remaining notes are on the crystal's structure and ground state.", "r²SCAN puts the magnetic metals Cr, Fe and Co too low in energy beside many of their compounds, so one that has been made can seem unstable, most of all where that element is among its competing phases.", "r²SCAN can give a metal moments that are too large, or that the real one lacks, and can choose the wrong order."], "values": {"plasma_frequency_eV": 3.47, "rms_fermi_velocity_1e5_m_per_s": 3.46, "resistivity_times_mean_free_path_1e-16_ohm_m2": 15.2, "lowest_plasma_frequency_eV": 2.83, "highest_plasma_frequency_eV": 4.21, "resistivity_times_mean_free_path_along_best_axis_1e-16_ohm_m2": 10.3, "resistivity_times_mean_free_path_along_worst_axis_1e-16_ohm_m2": 23.6}, "structure": {"cell": {"a": 4.383, "b": 5.485, "c": 9.442}, "sites": [["Nb", "2a", 0, 0, 0], ["Nb", "2b", 0.5, 0, 0.3327], ["Co", "2a", 0, 0, 0.5007], ["Rh", "2b", 0.5, 0, 0.8279], ["Rh", "4d", 0, 0.245, 0.7492], ["Rh", "4e", 0.5, 0.2431, 0.5793]], "relaxed_in": "r²SCAN", "starting_structure": "a calculated one from the Open Quantum Materials Database"}, "ground_state": {"method": "r²SCAN", "program": "dft", "energy_above_hull_meV_per_atom": 11, "magnetic_order": "antiferromagnetic"}, "notes_on_the_results": {"notes": ["The plasma frequency is 4.21 eV along b, 3.22 along a and 2.83 along c, with a root mean square of 3.47. On their own k-mesh, these sums have 0.55 states per eV and atom at the Fermi level.", "The resistivity times λ is 10.3 × 10⁻¹⁶ Ω m² along b, 17.0 along a and 23.6 along c, with a harmonic mean of 15.2."]}, "run_times": {"this_property": ["r²SCAN single point with band energies, 20 runs (16 atoms, 392 k-points, spin-polarised): from 36 s (bands at 72 k-points) to 2.1 min (bands at 320 k-points) on 16 vCPUs (AMD EPYC), summing to 32 min.", "BoltzTraP2, band interpolation and Boltzmann transport, 5 runs (16 atoms): from 4 s (20 bands, 72 irreducible k-points) to 68 s (20 bands, 2,796 irreducible k-points) on 4 vCPUs (AMD EPYC), summing to 97 s.", "Together these used 8.6 vCPU-hours."]}}